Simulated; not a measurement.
{"formula": "LaAg8Sn3", "space_group": "P3m1", "property": "orbital make-up of the electronic states", "method": {"name": "r²SCAN, with Löwdin's projections of the states", "program": "our DFT code", "known_error": "In our tests on 61 crystals, our DFT code and VASP agreed within 0.05 eV on a centre and 1 point on a share nine times in ten, but another choice of orbitals often changes a share by 10 to 60% of itself, and typically moves a centre by 0.1 eV, or by 0.3 for an early metal's d and 0.7 for a metal's p."}, "notes": ["Our DFT code projects the states on free atoms' orbitals, made orthogonal by Löwdin's method, and our own script averages over energy, so counts and shares are approximate.", "A shell's centre is the mean energy of the middle 80% of its filled states, over all its element's atoms, and its marks are the means around their 10% and 90% points. Its count includes its share of the bonds, so a formally empty shell has one too.", "Energies are from the Fermi level, and states are counted down to −12 eV, or −17 for La 5d, Sn 5s and Sn 5p. A shell may have gaps between its marks, so its centre is a mean and needn't be a level. Weight in a distant band can pull a mark far out, and the centre too.", "Densities of states are of both spins, and are converged to about 5%, except beside narrow peaks and in dips. Those at the Fermi level are averaged over about 0.1 eV, so beside a steep edge they take in its tail.", "The rest of the states lies in shells that aren't named, such as most elements' outer s, or in no orbital, as between the atoms. Most metals' empty p shells aren't projected on, so their neighbours' counts and shares take in part of that weight.", "The d shell of La is wide enough to take in part of the neighbours' states, so its weight in the filled states and at the Fermi level can be too high.", "The f shell of La is empty in the free atom, so its count is mixed in from other states, and its weight in the filled states and at the Fermi level depends much on the projection.", "These states are calculated without spin–orbit coupling, which would split Sn 5p."], "structure": {"cell": {"a": 5.615, "c": 9.242}, "sites": [["La", "1a", 0, 0, 0], ["Ag", "1b", "1/3", "2/3", 0.0677], ["Ag", "1b", "1/3", "2/3", 0.5654], ["Ag", "3d", 0.1645, 0.8355, 0.3217], ["Ag", "3d", 0.5019, 0.4981, 0.8113], ["Sn", "1a", 0, 0, 0.618], ["Sn", "1c", "2/3", "1/3", 0.1422], ["Sn", "1c", "2/3", "1/3", 0.5185]], "relaxed_in": "r²SCAN", "starting_structure": "a calculated one from the Alexandria database"}, "values": {"filled_shells": {"La 5d": {"electrons_per_atom": 2.3, "centre_eV": -2.82, "lower_mark_eV": -6.5, "upper_mark_eV": -0.4}, "La 4f": {"electrons_per_atom": 0.2, "centre_eV": -2.15, "lower_mark_eV": -5.6, "upper_mark_eV": -0.2}, "Ag 4d": {"electrons_per_atom": 9.8, "centre_eV": -5.06, "lower_mark_eV": -6.2, "upper_mark_eV": -3.8}, "Sn 5s": {"electrons_per_atom": 1.7, "centre_eV": -6.86, "lower_mark_eV": -9.3, "upper_mark_eV": -2.1}, "Sn 5p": {"electrons_per_atom": 2.8, "centre_eV": -2.95, "lower_mark_eV": -6.5, "upper_mark_eV": -0.6}}, "states_at_the_fermi_level_per_eV_per_atom": 0.35, "mean_states_per_eV_per_atom_in_ranges_from_the_fermi_level": {"−1.5 to 0 eV": 0.36, "−0.3 to 0 eV": 0.31, "0 to 0.3 eV": 0.41, "0 to 1.5 eV": 0.48}, "shares_at_the_fermi_level_percent": {"Sn 5p": 35, "La 5d": 18, "Ag 4d": 8, "Sn 5s": 7, "La 4f": 2, "the rest": 31}, "states_at_the_fermi_level_per_eV_per_atom_of_its_element": {"La 5d": 0.73, "La 4f": 0.091, "Ag 4d": 0.04, "Sn 5s": 0.096, "Sn 5p": 0.49}}, "ground_state": {"method": "r²SCAN", "program": "our DFT code", "energy_above_hull_meV_per_atom": 149, "magnetic_order": "none"}, "notes_on_the_results": {"notes": ["Within 1.5 eV of the Fermi level the density of states, per eV and atom and averaged over about 0.1 eV, is highest (0.87) at the upper end of that range. Within 1.5 eV of the Fermi level it is lowest (0.20) at −0.40 eV."]}, "run_times": {"this_property": ["Our DFT code, r²SCAN single point with density of states (12 atoms, 196 k-points, 1,372-point k-mesh for the density of states): 1.7 min on 16 vCPUs (Intel Xeon)."]}}